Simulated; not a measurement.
{"formula": "BeSeO3·H2O", "space_group": "P2_12_12_1", "property": "point defect", "of": {"defect": "Be vacancy"}, "method": {"name": "r²SCAN supercell at one k-point, searched from several starting structures in PBEsol, corrected for its size, and set against HSE06's band edges", "program": "VASP 6.6.1, with our DFT code for the band edges and the permittivity, and pydefect 0.10.1 for the correction"}, "notes": ["Charges from +4 to −2 were calculated, in a supercell of 128 atoms whose images lie 11.2 Å apart. There, at one mean-value k-point, away from Γ, VASP relaxed 57 defect structures with PBEsol, and then, with r²SCAN, the best at each charge that the defect held. A relaxation stops, often at its first step in the second functional, once it is predicted to gain under 4 meV more in the first or 8 meV in the second, and that gain is counted. One that runs out of steps may have up to 50 meV left. The size correction (after Kumagai and Oba) uses a static permittivity of 4.4 to 6.1 by axis.", "Only the nearest neighbours are listed, so longer bonds may be left out.", "The remaining notes are on the crystal's structure and ground state.", "The gap in r²SCAN is typically 20 to 30% too narrow, by our tests."], "caution": "Some of these results are doubtful; see the notes after them.", "values": {"stable_charges": null, "transition_levels": null, "formation_energy_with_fermi_level_at_valence_band_top_eV": null, "formation_energy_with_fermi_level_in_mid_gap_eV": null}, "structure": {"cell": {"a": 5.593, "b": 7.524, "c": 7.819}, "sites": [["Be", "4a", 0.114, 0.2383, 0.2323], ["H", "4a", 0.1325, 0.5918, 0.5588], ["H", "4a", 0.2269, 0.5381, 0.1845], ["Se", "4a", 0.2077, 0.0842, 0.5764], ["O", "4a", 0.091, 0.0874, 0.0836], ["O", "4a", 0.1614, 0.767, 0.2117], ["O", "4a", 0.21, 0.8302, 0.8841], ["O", "4a", 0.2336, 0.4152, 0.142]], "relaxed_in": "r²SCAN", "starting_structure": "a calculated one from the Materials Project"}, "ground_state": {"method": "r²SCAN", "program": "our DFT code", "energy_above_hull_meV_per_atom": 0, "magnetic_order": "none"}, "notes_on_the_results": {"notes": ["The band edges are HSE06's, by our DFT code, 6.6 eV apart. Aligned by the mean electrostatic potential, HSE06's valence-band top lies 0.70 eV below r²SCAN's, and its conduction-band bottom 0.45 eV above r²SCAN's, whose gap is 5.43 eV with the supercell's settings. Unless it is said below, a deep level stays put while those edges move, so its depth changes by that edge's shift.", "The defect's levels aren't settled, since at a charge of +4 and 0 a run didn't finish or didn't settle.", "The study goes on without counting those runs of the defect, so none of the numbers below is settled. As the Fermi level rises through the gap, the defect's charge goes from +2 to +1, then 0, then −1, then −2. (+2/+1) lies 0.46 eV above the valence-band top and 6.12 eV below the conduction-band bottom. (+1/0) lies 1.57 eV above the valence-band top and 5.01 eV below the conduction-band bottom. (0/−1) isn't settled: it comes out 1.59 eV above the valence-band top and 4.98 eV below the conduction-band bottom, but would move towards the trapped hole's level by as much as that one is too deep. The crossing (0/−2) doesn't depend on that, and lies 2.33 eV above the valence-band top. (−1/−2) lies 3.07 eV above the valence-band top and 3.51 eV below the conduction-band bottom: its hole traps itself on and around one O (one with 1 Se neighbour). That comes from the closed shell's own orbital, counted from the band edge, which avoids the self-interaction that spreads such a carrier. This level moves with that edge, so HSE06's shift is no part of its depth.", "At a charge of −2, its 4 nearest O (at first 1.62 to 1.65 Å away) move about 0.25 Å outwards. At a charge of 0, one H atom nearby moves 2.1 Å, into the empty site, and then has 1 O at 1.03 Å, while one other H atom moves 1.1 Å away from the site, and two O have formed a bond of 1.44 Å. At a charge of +1, with one unpaired electron and 87% of the atoms' spin on two O, one H atom nearby moves 2.6 Å, into the empty site, and then has 1 O at 0.99 Å, while one other H atom moves 1.8 Å away from the site, and two O have formed a bond of 1.31 Å. At a charge of +2, one H atom nearby moves 2.5 Å, into the empty site, and then has 1 O at 0.98 Å, while one other H atom moves 1.8 Å away from the site, and 3 atoms have between them formed 2 O–O bonds of 1.41 to 1.47 Å. At a charge of −1 the defect has the trapped hole. 42% of its orbital is on one O, with 24% on one Se and 27% in all on two more O nearby. The first O's bond to Se, of 1.64 Å, hardly changes.", "Formation energy, not settled: 1.66 eV with the Fermi level in mid-gap (1.55 eV at the valence-band top and −4.92 eV at the conduction-band bottom), under the conditions of growth that favour the defect most, with a chemical potential, counted from the element at 0 K, of −5.16 eV for Be, in equilibrium with O₂ gas at 1000 K and 1 bar, elemental Se and solid H₂O from the Materials Project. Under the conditions that favour it least, it costs 0.44 eV more. Where the energy is below zero, the defect would form until it had moved the Fermi level.", "At a charge of −1 the defect can capture an electron from the conduction-band bottom, which frees 3.51 eV. Its luminescence isn't settled, since its levels aren't, so these numbers are only for information. The atoms then move, by 3.1 amu^½ Å in mass-weighted distance, and give 1.05 eV to phonons, so the emission peaks at 2.45 eV. Of that relaxation, 0.32 eV is the correction for the cell's size, mostly for the ions' polarisation beyond it. The motion and its forces are only those within the cell. By the forces that set off that motion, the phonons' mean energy is 105 meV, and so the Huang–Rhys factor is 10. That makes the band 0.78 eV wide at half its height in the cold, and 0.80 eV at 300 K. The two states' parabolas cross 1.4 eV up, which is the classical barrier to capture without light. Any error in HSE06's gap passes into these energies.", "At a charge of +4, +2 and 0 at least one starting structure didn't settle, or rearranged the whole cell, and is left out. At a charge of 0 or above, the vacancy's holes can bond the anions around it in many ways. So further starting structures brought those anions together, or moved one towards the empty site. The most promising new structures, if any, were also relaxed in r²SCAN, and count where it finds them clearly lower. A still lower one isn't ruled out."], "on_the_method": {"known_error": "This sort of defect wasn't checked systematically, but donors' levels deeper than 0.1 eV were 0.4 eV from measured ones on average, and anion vacancies' 0.6 eV; formation energies were 0.5 eV off for Schottky and Frenkel pairs, nearly all in halides, and a like calculation of neutral oxygen vacancies was 0.8 eV off."}}, "run_times": {"this_property": ["Our DFT code, r²SCAN single point (32 atoms, 36 k-points): 30 s on 4 vCPUs (Intel Xeon).", "Our DFT code, HSE06 single point with band energies (32 atoms, 16 k-points, bands at 1 k-point): 62 s on 16 vCPUs (AMD EPYC).", "Our DFT code, r²SCAN single point with band energies (32 atoms, 54 k-points, bands at 4 k-points): 25 s on 4 vCPUs (AMD EPYC).", "Our DFT code, r²SCAN DFPT Γ-point phonons, permittivity and Born charges with their ground state (32 atoms, 36 k-points, further k-points of its own for the field's response): 80 s on 16 vCPUs (AMD EPYC).", "pydefect, finite-size charge corrections, 64 runs: 2 to 5 s each on 4 vCPUs, summing to 2.5 min.", "Its runs, timed or not, include those on the perfect crystal, and any on an element, but not those behind its hull of competing phases."]}}